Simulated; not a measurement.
{"formula": "LaCu3Se3", "space_group": "P-31m", "property": "Bader charges", "method": {"name": "r²SCAN, with Bader's analysis of the density", "program": "our DFT code", "known_error": "In our tests on over 100 crystals, our DFT code's and VASP's mean charges of an element differed by 0.01 e in the median, and by about 0.3 e at most, in perchlorates, where our DFT code's match a calculation with all the electrons."}, "notes": ["A Bader charge is not an oxidation state: in a salt it's usually smaller, and in an alloy it also counts how the atoms share the space.", "Our own script averages the atoms' charges, and gives any maximum of the density on a bond between two like atoms of a non-metal or metalloid to those atoms.", "The remaining notes are on the crystal's structure and ground state.", "r²SCAN puts Cu's and Ag's filled d levels too high, so such a compound's gap is typically 0.6 to 1.1 eV too narrow, and can close."], "structure": {"cell": {"a": 7.06, "c": 6.869}, "sites": [["La", "2c", "1/3", "2/3", 0], ["Cu", "6k", 0.3523, 0, 0.3738], ["Se", "6k", 0.321, 0, 0.7369]], "relaxed_in": "r²SCAN", "starting_structure": "a calculated one, made by putting other elements into a structure from the Materials Project or the Crystallography Open Database and relaxing it with the learned potential PET-OMat"}, "values": {"mean_charges_e": {"La": 1.72, "Cu": 0.37, "Se": -0.95}, "mean_basin_volumes_Å3": {"La": 21.3, "Cu": 14.4, "Se": 27.9}}, "ground_state": {"method": "r²SCAN", "program": "our DFT code", "energy_above_hull_meV_per_atom": 36, "magnetic_order": "none"}, "run_times": {"this_property": ["Our DFT code, r²SCAN single point with Bader charges (14 atoms, 150 k-points): 39 s on 4 vCPUs (AMD EPYC)."]}}